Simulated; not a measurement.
{"formula": "SrRh4Ge6", "space_group": "I-42m", "property": "optical response and colour of a metal", "method": {"name": "r²SCAN", "program": "dft", "known_error": "In our tests on 21 metals, its reflectance near 633 nm missed the measured one by 4 percentage points in the median, but by 19 to 28 in copper, TiN and AuAl₂, and in an earlier test by 38 in VN."}, "notes": ["The spectrum is that of independent particles, without local fields or spin–orbit coupling. The free electrons' damping isn't calculated, but taken as 0.1 eV. The transitions between bands are smeared by 0.1 eV, and their lifetimes, which would smooth peaks and dips, are left out.", "A reflectance is a flat surface's at normal incidence, and the colour is that of its mirror reflection in daylight. They and ε are means over polarisations. The film is free-standing and has that mean ε, and the sunlight is AM1.5G. The sphere is far smaller than the wavelength, and a value for a range is a mean over photon energy.", "The lowest plasmon is taken as the first energy at which ε₁ rises through zero with an ε₂ under 2, or under 5 if that zero is sharp. The strongest peak of energy loss can lie far higher. Over 8 eV ε₁ often grazes zero, so the plasmon can be many eV wide, and another zero could have counted. Its energy hasn't been tested against measurement."], "structure": {"cell": {"a": 6.625, "c": 8.964}, "sites": [["Sr", "2a", 0, 0, 0], ["Rh", "8i", 0.1755, 0.1755, 0.4109], ["Ge", "4c", 0, 0.5, 0], ["Ge", "8i", 0.1755, 0.1755, 0.6937]], "relaxed_in": "r²SCAN", "starting_structure": "a calculated one from the Open Quantum Materials Database"}, "values": {"unscreened_plasma_energy_of_free_electrons_eV": 2.83, "least_unscreened_plasma_energy_over_polarisations_eV": 1.28, "polarisation_of_plasmon_and_onset": "across c", "lowest_plasmon_eV": 17.12, "interband_onset_eV": null, "reflectance_percent": {"450 nm": 51, "550 nm": 51, "633 nm": 49, "650 nm": 49}, "permittivity_at_633_nm": {"ε1": 15, "ε2": 20}, "interband_ε2": {"0.5 eV": 29, "0.75 eV": 15, "1 eV": 15, "1.25 eV": 11, "1.5 eV": 11, "2 eV": 20, "3 eV": 19, "5 eV": 9.2}, "colour_CIELAB": {"L*": 77, "a*": -2, "b*": -1, "C*": 2}, "sunlight_absorbed_by_an_opaque_piece_percent": 51, "daylight_through_a_10_nm_film_percent": 19, "width_of_hyperbolic_range_eV": 0.0, "absorption_of_a_small_sphere_in_water_um2_per_um3": {"400 to 700 nm": 9.7, "700 to 1350 nm": 3.8}, "mean_interband_ε2_from_800_to_2500_nm": 15}, "ground_state": {"method": "r²SCAN", "program": "dft", "energy_above_hull_meV_per_atom": 35, "magnetic_order": "none"}, "notes_on_the_results": {"notes": ["The free electrons' plasma energy is 2.83 eV (3.3 across c and 1.3 along c). The plasmon is given for light polarised across c, where the crystal conducts best. That polarisation's ε₁ first rises through zero at 0.81 eV, but with an ε₂ of 19 that is too damped to count as a plasmon. The lowest zero that is sharp, or has little loss, is the plasmon at 17.12 eV.", "Up to 8 eV, the mean ε₂ of the transitions between bands has local peaks of 31 at 0.5 eV and 24 at 2.4 eV. For light polarised across c, the ε₂ of the transitions between bands is already over 1 at 0.3 eV, the lowest energy that is looked at, so no onset is given. A clear window, in which it stays under 1 just above the plasmon, is looked for only where the plasmon lies under 5 eV.", "At 633 nm, depending on the polarisation, it reflects 50% across c and 47% along c, a contrast of 3 points.", "The absorption of a small sphere of it in water has no strong, clear peak between 0.5 and 5 eV, but rises to 55 μm² per μm³ by 5 eV. The sphere's plasmon needs ε₁ near −3.5 and a small ε₂.", "From 0.3 eV, the lowest energy that is looked at, to 0.81 eV, ε₁ is negative for one polarisation and positive for another, and that is the widest of several such stretches. But to count as hyperbolic it has to be larger in size than ε₂ in both, and no such range is 0.05 eV wide. Within that stretch it comes nearest at 0.30 eV, where ε is −57 + 62i across c and 11 + 8.8i along c."]}, "run_times": {"this_property": ["r²SCAN single point with independent-particle optics (11 atoms, 7×7×7 k-mesh, 165 bands, k·p interpolation between the k-points): 1.9 min on 4 vCPUs (AMD EPYC)."]}}